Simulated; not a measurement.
{"formula": "KCaH3", "space_group": "Pnma", "property": "spin–orbit splittings at the band edges", "method": {"name": "r²SCAN with spin–orbit coupling", "program": "dft", "known_error": "In our tests on 11 semiconductors with no atom heavier than tellurium, r²SCAN's split-off energies were typically 5% under the measured ones (in Carrier and Wei, arXiv:cond-mat/0403409), while its gaps are usually too narrow, and its spin splittings have had only one test against measurement (Sakano et al., arXiv:1205.3005)."}, "notes": ["The bands, and so the gap, were made self-consistent with spin–orbit coupling, with no atom moved.", "The crystal has an inversion, which with time reversal keeps every level twofold, so no band's spins are split.", "The remaining notes are on the crystal's structure and ground state.", "The gap in r²SCAN is typically 20 to 30% too narrow, by our tests."], "values": {"r²SCAN_gap_without_the_coupling_eV": 3.82, "r²SCAN_gap_with_the_coupling_eV": 3.82, "valence_top_at": "Γ", "conduction_bottom_at": "Γ", "valence_spin_splitting_meV": 0, "valence_spin_splitting_coefficient_α_eV_Å": 0, "conduction_spin_splitting_meV": 0, "conduction_spin_splitting_coefficient_α_eV_Å": 0}, "structure": {"cell": {"a": 6.282, "b": 8.884, "c": 6.283}, "sites": [["K", "4c", 0.0151, 0.25, 0.4969], ["Ca", "4a", 0, 0, 0], ["H", "4c", 0.4883, 0.25, 0.5548], ["H", "8d", 0.2231, 0.5287, 0.723]], "relaxed_in": "r²SCAN", "starting_structure": "a calculated one from the Materials Project"}, "ground_state": {"method": "r²SCAN", "program": "dft", "energy_above_hull_meV_per_atom": 34, "magnetic_order": "none"}, "notes_on_the_results": {"notes": ["Without the coupling, neither edge is a threefold level that lies clear of the other bands, so no split-off energy is given."]}, "run_times": {"this_property": ["r²SCAN+SOC single point with band energies (20 atoms, 36 k-points, with a search for the band edges over many further k-points): 14 s on 16 vCPUs (Intel Xeon)."]}}